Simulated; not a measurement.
{"formula": "V2Mn3Ge2", "space_group": "R3m", "property": "relaxed structure and formation energy", "method": {"name": "r²SCAN", "program": "dft", "known_error": "On magnetic metals in our tests, it missed measured formation enthalpies by 0.08 eV per atom and volumes by 2% on average. Its competing phases and elements may have used any of our builds. Put on one zero, their energies agreed within 0.13 meV per atom in nine of ten, but about one magnetic run in fifty ended in another state."}, "notes": ["A learned potential took the relaxation's first steps, and DFT finished it. No distortion of lower symmetry was looked for, except any that an order of spins or orbitals brings, so the crystal may be unstable against one.", "The hull is built from a list of measured and predicted phases of these elements, in the same method. Most of those were relaxed by a learned potential and then loosely by DFT, which in a few left the potential's cell as it was.", "In our tests the cohesive energies of 22 transition metals missed by 0.4 eV per atom on average, and a compound carries its elements' errors in proportion.", "The states at the Fermi level are averaged over about 0.1 eV.", "A label such as V1 counts that element's sites, in the structure's order.", "The formation energy is relative to bcc V, antiferromagnetic δ-Mn (lower in r²SCAN than its usual form) and diamond Ge.", "Our list of phases has no other structure of this formula, so none was compared.", "r²SCAN can give a metal moments that are too large, or that the real one lacks, and can choose the wrong order.", "r²SCAN's large moments on Mn made several metals' volumes over 5% too large in our tests."], "structure": {"cell": {"a": 4.209, "c": 20.277}, "sites": [["V", "3a", 0, 0, 0], ["V", "3a", 0, 0, 0.4914], ["Mn", "3a", 0, 0, 0.1238], ["Mn", "3a", 0, 0, 0.6199], ["Mn", "3a", 0, 0, 0.8729], ["Ge", "3a", 0, 0, 0.2547], ["Ge", "3a", 0, 0, 0.7441]], "relaxed_in": "r²SCAN", "before_relaxation": {"source": "a calculated one from the Open Quantum Materials Database", "space_group": "R3m", "cell": {"a": 4.054, "c": 19.428}, "sites": [["V", "3a", 0, 0, 0], ["V", "3a", 0, 0, 0.4886], ["Mn", "3a", 0, 0, 0.124], ["Mn", "3a", 0, 0, 0.6163], ["Mn", "3a", 0, 0, 0.87], ["Ge", "3a", 0, 0, 0.2535], ["Ge", "3a", 0, 0, 0.7402]]}}, "values": {"formation_energy_eV_per_atom": -0.187, "energy_above_hull_meV_per_atom": 84, "cohesive_energy_eV_per_atom": 4.01, "band_gap_eV": 0.0, "states_at_fermi_level_per_eV_per_atom": 0.6, "unenhanced_sommerfeld_coefficient_mJ_per_K2_per_mol_of_atoms": 1.4, "density_g_per_cm3": 6.6, "volume_Å3_per_atom": 14.81, "magnetic_order": "ferrimagnetic", "kind_of_order_is_decided_in_this_method": true, "net_moment_μB_per_formula_unit": 5.86, "dimensions_of_bonding": 3, "is_polar": true, "nearest_neighbours_Å": {"Mn–Ge": 2.51, "V–Mn": 2.51}, "neighbours": {"V1": "5 Mn (1 at 2.51, 1 at 2.58 and 3 at 2.61 Å) and 6 Ge (3 at 2.89 and 3 at 2.91 Å)", "V2": "7 Mn (3 at 2.53, 1 at 2.61 and 3 at 2.62 Å) and 3 Ge at 2.93 Å", "Mn1": "4 V (1 at 2.51 and 3 at 2.53 Å), 4 Ge (3 at 2.61 and 1 at 2.65 Å) and 3 Mn at 2.95 Å", "Mn2": "4 Ge (3 at 2.51 and 1 at 2.52 Å), 4 V at 2.61 Å and 3 Mn at 2.93 Å", "Mn3": "4 V (1 at 2.58 and 3 at 2.62 Å), 4 Ge (1 at 2.61 and 3 at 2.62 Å) and 6 Mn (3 at 2.93 and 3 at 2.95 Å)", "Ge1": "7 Mn (3 at 2.51, 3 at 2.62 and 1 at 2.65 Å) and 3 V at 2.91 Å", "Ge2": "5 Mn (1 at 2.52 and 4 at 2.61 Å) and 6 V (3 at 2.89 and 3 at 2.93 Å)"}, "shortest_distances_of_other_pairs_Å": {"Ge–Ge": 3.99}, "lowest_mixture_of_other_formulas": [{"formula": "Mn5Ge2", "space_group": "Ibam", "share_of_atoms": 0.491, "formation_energy_eV_per_atom": -0.169, "structure_is_from": "the Materials Project"}, {"formula": "V5Ge3", "space_group": "I4/mcm", "share_of_atoms": 0.353, "formation_energy_eV_per_atom": -0.422, "structure_is_from": "the Materials Project"}, {"formula": "V5Mn6Ge", "space_group": "Cmmm", "share_of_atoms": 0.156, "formation_energy_eV_per_atom": -0.252, "structure_is_from": "Alexandria"}], "energy_above_that_mixture_meV_per_atom": 84}, "run_times": {"relaxation_and_ground_state": ["The learned potential PET-OMat, first guess at the structure, which DFT may not use (7 atoms): 14 s on 4 vCPUs (AMD EPYC).", "r²SCAN single point, 5 runs (spin-polarised): from 28 s (7 atoms, 108 k-points) to 4.1 min (14 atoms, 196 k-points, light settings) on 4 vCPUs (AMD EPYC), summing to 11 min.", "r²SCAN relaxation, 4 runs (spin-polarised): from 13 s (7 atoms, 392 k-points, 5 steps) to 36 s (14 atoms, 256 k-points, 9 steps) on 16 vCPUs (AMD EPYC), summing to 98 s.", "r²SCAN single point, 37 runs: from 10 s (7 atoms, 392 k-points, light settings) to 43 s (7 atoms, 392 k-points, spin-polarised, light settings) on 4 vCPUs (AMD EPYC), summing to 16 min.", "r²SCAN single point, 16 runs (14 atoms, 196 k-points, spin-polarised, light settings): 11 to 24 s each on 16 vCPUs (AMD EPYC), summing to 4.7 min.", "r²SCAN single point with band energies (7 atoms, 864 k-points, bands at 213 k-points, spin-polarised): 19 s on 16 vCPUs (AMD EPYC).", "Together these used 3.6 vCPU-hours."]}}